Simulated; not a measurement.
{"title": "H* + H* → H₂(g), at the two atoms of one dimer (Si–H and Si–H) on H-covered Si(001)-2×1, with one P atom just under the site", "sort": "recombinative desorption", "process": "epitaxy on Si from the vapour, or its doping, pretreatment or contamination", "equation": "H* + H* → H₂(g)", "surface": "H-covered Si(001)-2×1, with one P atom just under the site: rows of dimers, eight to a cell. Each dangling bond bears H. The site is the two atoms of one dimer (Si and Si), which each bear H. In the equation, * marks a group on the surface.", "series": [{"series": "recombinative desorption, as a guest atom changes (reaction: H* + H* → H₂(g); crystal: Si; face: (001)-2×1; cover of the other sites: H; at the two atoms of one dimer (Si–H and Si–H))", "what_changes": "a guest atom", "here": "with one P atom just under the site"}, {"series": "recombinative desorption, as the cover of the other sites changes (reaction: H* + H* → H₂(g); crystal: Si; face: (001)-2×1; a guest atom: with one P atom just under the site; at the two atoms of one dimer (Si–H and Si–H))", "what_changes": "the cover of the other sites", "here": "H"}, {"series": "recombinative desorption, as the reaction changes (crystal: Si; face: (001)-2×1; cover of the other sites: H; site: the two atoms of one dimer; a guest atom: with one P atom just under the site)", "what_changes": "the reaction", "here": "H* + H* → H₂(g), at the two atoms of one dimer (Si–H and Si–H)"}, {"series": "recombinative desorption, as the site changes (reaction: H* + H* → H₂(g); crystal: Si; face: (001)-2×1; cover of the other sites: H; a guest atom: with one P atom just under the site)", "what_changes": "the site", "here": "at the two atoms of one dimer (Si–H and Si–H)"}], "method": {"slab": "The slab has 7 atomic layers, and was built at the bulk's r²SCAN+rVV10 lattice constants. Its lowest two layers are held, as is the underside's ending of H. The top's reconstruction and cover were chosen, and weren't tested against others. For this record DFT relaxed all but the 64 held atoms of the slab's 160 (Si₁₁₁PH₄₈), in a periodic cell of 15.37 by 15.37 Å at 90° (2.36 nm²) that is 25 Å high.", "dft": "Plane-wave PAW DFT in our DFT code, with a cutoff of 510 eV (around which the plane waves fade out), the single k-point (0.25, 0.25), Gaussian smearing of 0.02 eV and a dipole correction. Each gas is one molecule in a box, at the same cutoff. Structures were converged on r²SCAN+rVV10's own forces, to 0.03 eV/Å unless a doubt says otherwise, by our optimiser, in which a learned potential only chooses the next point. Each energy is then a single point with a search for lower electronic states, magnetic ones included. The values in HSE06-D3(BJ), rev-vdW-DF2 and RPBE are such single points on r²SCAN+rVV10's structures, and not those methods' own minima or saddles. RPBE has no dispersion term, so can put a state that dispersion binds, as it does a large adsorbed molecule, far too high.", "search": "Paths were searched with the potential PET-MAD (PET-MAD-S 1.6, learned from r²SCAN without spin), with D3(BJ) added. From 3 choices of reacting atoms it relaxed 95 poses with the bonds half made, tried to climb from 3 of them to saddles, and drove the bonds from 10 other starts, and found 13 paths, repeats included. 3 of the lowest paths were then tried in DFT. The record gives one that runs downhill from the gas if there is one, and otherwise the lowest, preferring those without side reactions. Each saddle has a negative curvature in DFT, and was followed down on both sides. A lower path, or another reaction altogether, may exist.", "zero_point_terms": "They are harmonic, from the vibrations of 8 atoms at and around the reacting bonds, with all the others held. Each is for r²SCAN+rVV10's own states, and needn't suit a method whose value is between others.", "warnings": "The optimiser's points go through the program's interface for dynamics, which can warn of a trajectory's energy whenever the search jumps to an unrelated structure. A real change of electronic state at a given structure shows against its single point, and is then listed as a doubt."}, "known_errors": ["This sort of step missed our check against measurements. Against 6 measured barriers to the desorption of H₂ from Si, Ge and diamond, and of HCl and HBr from Ge, with zero-point terms added and the lowest of our mechanisms for each, r²SCAN+rVV10 was off by 0.33 eV on average (15% of their mean size), and too high in 4. On the same structures the error was 0.34 eV (15%) in HSE06-D3(BJ), 0.43 eV (19%) in rev-vdW-DF2, 0.49 eV (21%) in RPBE. Of 8 differences over 0.3 eV between those cases, r²SCAN+rVV10 had the right sign in 8, and was off by 0.63 eV (39%) on average. Most of the references rest on desorption peaks with an assumed prefactor, and are uncertain by about 15%. The largest misses, on diamond, are each for one mechanism. ", "In 94 random steps of this kind, a second search with two to four times the tries found a path more than 0.1 eV lower, or one with no barrier, in 6, where barriers averaged 1.0 eV. Six slower ones hadn't ended, and neither search can find a mechanism that wasn't among its routes.", "On our structures, mostly of non-metals, VASP's single points repeated 133 of r²SCAN+rVV10's barriers to 0.008 eV on average (1% of their mean size), and 159 reaction energies to 0.012 eV (1%). A finer k-mesh moved such values by under 0.01 eV on average (under 1%), and by 0.17 eV at most.", "Energies are electronic ones, extrapolated to no smearing, with no zero-point, thermal or entropy terms and no spin–orbit coupling. They hold for this slab and coverage, and the slab's size wasn't varied for this case."], "reacting_bonds": {"site_and_mechanism": "the two groups join and leave", "bonds_to_form": ["H159–H160"], "bonds_to_break": ["Si11–H159", "Si12–H160"], "pairs_that_the_search_drew_together": ["Si11–H160"]}, "outcome": "One saddle was found on the path.", "values": [{"quantity": "barrier", "definition": "The energy of the saddle less that of the surface before the step.", "eV": {"r²SCAN+rVV10": 2.3, "HSE06-D3(BJ)": 2.38, "rev-vdW-DF2": 2.11, "RPBE": 2.06}, "agreement": "The slab's 3 methods with dispersion span 0.27 eV, or 12% of r²SCAN+rVV10's value.", "zero_point_term_to_add_eV": {"r²SCAN+rVV10": -0.17}}, {"quantity": "reverse barrier", "definition": "The energy of the saddle less that of the path's end.", "eV": {"r²SCAN+rVV10": 1.05, "HSE06-D3(BJ)": 1.18, "rev-vdW-DF2": 1.03, "RPBE": 1.1}, "agreement": "The slab's 3 methods with dispersion span 0.15 eV, or 14% of r²SCAN+rVV10's value.", "zero_point_term_to_add_eV": {"r²SCAN+rVV10": -0.05}}, {"quantity": "reaction energy", "definition": "The energy of the products apart less that of the surface before the step. It's negative where the step releases energy. The surface after is the lowest of 3 relaxed forms.", "eV": {"r²SCAN+rVV10": 1.28, "HSE06-D3(BJ)": 1.26, "rev-vdW-DF2": 1.11, "RPBE": 0.92}, "agreement": "The slab's 3 methods with dispersion agree on the sign, and span 0.17 eV, or 13% of r²SCAN+rVV10's value. RPBE, without dispersion, has the same sign as r²SCAN+rVV10.", "zero_point_term_to_add_eV": {"r²SCAN+rVV10": -0.16}}, {"quantity": "reaction energy before anything leaves", "definition": "The energy of the path's end less that of the surface before the step.", "eV": {"r²SCAN+rVV10": 1.25, "HSE06-D3(BJ)": 1.19, "rev-vdW-DF2": 1.08, "RPBE": 0.96}, "agreement": "The slab's 3 methods with dispersion agree on the sign, and span 0.17 eV, or 14% of r²SCAN+rVV10's value. RPBE, without dispersion, has the same sign as r²SCAN+rVV10.", "zero_point_term_to_add_eV": {"r²SCAN+rVV10": -0.12}}, {"quantity": "desorption energy of what leaves", "definition": "The energy of the products apart less that of the path's end. It includes the surface's relaxation afterwards, and no barrier to it was searched for.", "eV": {"r²SCAN+rVV10": 0.03, "HSE06-D3(BJ)": 0.06, "rev-vdW-DF2": 0.04, "RPBE": -0.04}, "agreement": "The slab's 3 methods with dispersion agree on the sign, and span 0.03 eV.", "zero_point_term_to_add_eV": {"r²SCAN+rVV10": -0.04}}], "rate_constants": {"about": "log₁₀ of rates in s⁻¹ over one saddle at one site, by harmonic transition-state theory. Each takes its method's energies, and r²SCAN+rVV10's quantum vibrations of the atoms that the zero-point terms cover, with those under 50 cm⁻¹ raised to that. The spread is that of the methods with dispersion. It isn't the whole error, since tunnelling, other paths, anharmonic motion and the other atoms' entropy are left out. None is given where a barrier is too low for the theory, or from a molecule that the method binds by under 3kT. They haven't been checked against measurements, and aren't rates of growth or etching.", "tables": [{"of": "From the surface before the step over the saddle.", "rates": [{"celsius": 400, "log10_per_second": {"r²SCAN+rVV10": -2.4, "HSE06-D3(BJ)": -2.9, "rev-vdW-DF2": -0.9, "RPBE": -0.6}, "spread_in_decades": 2.0}, {"celsius": 600, "log10_per_second": {"r²SCAN+rVV10": 1.4, "HSE06-D3(BJ)": 1.0, "rev-vdW-DF2": 2.5, "RPBE": 2.8}, "spread_in_decades": 1.5}, {"celsius": 800, "log10_per_second": {"r²SCAN+rVV10": 3.8, "HSE06-D3(BJ)": 3.5, "rev-vdW-DF2": 4.7, "RPBE": 4.9}, "spread_in_decades": 1.2}, {"celsius": 1000, "log10_per_second": {"r²SCAN+rVV10": 5.4, "HSE06-D3(BJ)": 5.2, "rev-vdW-DF2": 6.2, "RPBE": 6.4}, "spread_in_decades": 1.0}]}]}, "notes": ["HSE06-D3(BJ)'s values are less sure, since the program warned of the surface before the step and the saddle (gap may close, dispersion reference change)."], "states": {"about": "All of these are r²SCAN+rVV10's, unless a key names another method. An atom's number is its place in the cell, and a bonded neighbour is any atom within about 1.3 times the sum of the covalent radii, which at a saddle can be a mere contact. Energies count from the surface before the step, with any arriving gas far away. An imaginary wavenumber is from DFT's curvature along a direction that the optimiser's model gave, so its size is a lower limit. Stiff vibrations are the harmonic ones above 1300 cm⁻¹, of the atoms around the reacting bonds alone. Bader's charges are left out where their basins were doubtful, and on a slab with covalent bonds between like atoms, where their signs can mislead. Löwdin's are on another scale, and are too positive by the electrons that their orbitals miss, as their mean shows. Atoms' moments are Hirshfeld's. A slab's gap and edges are those of the whole thin slab at its k-points, surface states and underside included, so they aren't the material's own. Those points omit Γ, so they can overstate even the slab's gap, and serve only to compare states. Where a molecule has no bound empty level, its LUMO is a state of its box. The dipole is the whole cell's, and is positive where its positive end is on top.", "in_order": [{"state": "the surface before the step", "is": "a minimum", "energy_eV": 0.0, "lengths_Å": {"H159–H160": 3.51, "Si11–H159": 1.49, "Si12–H160": 1.49, "Si11–H160": 3.23}, "stiff_vibrations_per_cm": [2153, 2162], "bonded_neighbours_Å": {"Si11": "H159 1.49, P23 2.32, Si27 2.33, Si12 2.39", "Si12": "H160 1.49, Si24 2.34, Si28 2.35, Si11 2.39", "H159": "Si11 1.49", "H160": "Si12 1.49"}, "loewdin_charges_e": {"Si11": 0.22, "Si12": 0.15, "H159": -0.05, "H160": -0.05, "mean of all atoms": 0.04}, "moments_muB": {"cell": 1.0}, "gap_eV": {"r²SCAN+rVV10": 0.14, "HSE06-D3(BJ)": 0.3}, "band_edges_from_the_vacuum_eV": {"r²SCAN+rVV10": {"highest_filled": -3.57, "lowest_empty": -3.43}, "HSE06-D3(BJ)": {"highest_filled": -3.53, "lowest_empty": -3.23}}, "dipole_e_Å": 0.26}, {"state": "the path's start", "is": "a minimum", "energy_eV": 0.0, "lengths_Å": {"H159–H160": 3.51, "Si11–H159": 1.49, "Si12–H160": 1.49, "Si11–H160": 3.23}}, {"state": "the saddle", "is": "a saddle", "energy_eV": 2.3, "lengths_Å": {"H159–H160": 1.04, "Si11–H159": 1.78, "Si12–H160": 1.81, "Si11–H160": 2.28}, "angles_deg": {"Si11–H159–H160": 105, "Si12–H160–H159": 120}, "imaginary_wavenumber_per_cm": 1345, "stiff_vibrations_per_cm": [1378], "bonded_neighbours_Å": {"Si11": "H159 1.78, Si27 2.40, Si12 2.41, P23 2.44", "Si12": "H160 1.81, Si28 2.35, Si24 2.36, Si11 2.41", "H159": "Si11 1.78", "H160": "Si12 1.81"}, "loewdin_charges_e": {"Si11": 0.03, "Si12": -0.02, "H159": -0.01, "H160": 0.01, "mean of all atoms": 0.04}, "moments_muB": {"cell": 1.0, "Si12": 0.27, "Si11": 0.25}, "gap_eV": {"r²SCAN+rVV10": 0.65, "HSE06-D3(BJ)": 0.97}, "dipole_e_Å": 0.07}, {"state": "the path's end", "is": "a minimum", "energy_eV": 1.25, "lengths_Å": {"H159–H160": 0.74, "Si11–H159": 3.49, "Si12–H160": 3.59, "Si11–H160": 3.81}, "stiff_vibrations_per_cm": [4400], "bonded_neighbours_Å": {"Si11": "P23 2.38, Si27 2.42, Si12 2.44", "Si12": "Si24 2.34, Si28 2.35, Si11 2.44", "H159": "H160 0.74", "H160": "H159 0.74"}, "loewdin_charges_e": {"Si11": -0.13, "Si12": 0.02, "H159": 0.04, "H160": 0.03, "mean of all atoms": 0.04}, "moments_muB": {"cell": 1.0, "Si12": 0.58}, "gap_eV": {"r²SCAN+rVV10": 1.11, "HSE06-D3(BJ)": 1.43}, "dipole_e_Å": 0.06}, {"state": "the surface after the step", "is": "a minimum", "bonded_neighbours_Å": {"Si11": "P23 2.38, Si27 2.42, Si12 2.43", "Si12": "Si24 2.34, Si28 2.35, Si11 2.43"}, "loewdin_charges_e": {"Si11": -0.13, "Si12": 0.02, "mean of all atoms": 0.04}, "moments_muB": {"cell": 1.0, "Si12": 0.58}, "gap_eV": {"r²SCAN+rVV10": 1.1, "HSE06-D3(BJ)": 1.41}, "band_edges_from_the_vacuum_eV": {"r²SCAN+rVV10": {"highest_filled": -4.85, "lowest_empty": -3.75}, "HSE06-D3(BJ)": {"highest_filled": -5.0, "lowest_empty": -3.59}}, "dipole_e_Å": 0.05}, {"state": "the leaving gas", "is": "a molecule of H₂", "lengths_Å": {"H159–H160": 0.74}, "stiff_vibrations_per_cm": [4430], "bonded_neighbours_Å": {"H159": "H160 0.74", "H160": "H159 0.74"}, "loewdin_charges_e": {"H159": 0.04, "H160": 0.04, "mean of all atoms": 0.04}, "homo_lumo_gap_eV": {"r²SCAN+rVV10": 10.91, "HSE06-D3(BJ)": 11.49}}]}, "structures": {"about": "Positions in Å of the reacting groups and the atoms that hold them, with the vacuum along +z. The slab is periodic in its plane, so two bonded atoms may be printed a cell apart. The minima and saddles are r²SCAN+rVV10's.", "the path's start": "Si11 8.40 7.67 14.85; Si12 10.79 7.69 14.94; P23 7.84 5.77 13.64; Si24 11.43 5.77 13.75; Si27 7.79 9.62 13.73; Si28 11.40 9.62 13.76; H159 7.75 7.45 16.18; H160 11.26 7.66 16.36", "the saddle": "Si11 8.40 7.66 15.15; Si12 10.81 7.72 15.06; P23 7.80 5.82 13.68; Si24 11.45 5.82 13.81; Si27 7.80 9.55 13.81; Si28 11.42 9.59 13.77; H159 9.01 8.32 16.69; H160 10.05 8.33 16.58", "the path's end": "Si11 8.21 7.59 15.24; Si12 10.62 7.69 14.91; P23 7.84 5.83 13.68; Si24 11.41 5.80 13.77; Si27 7.82 9.50 13.80; Si28 11.41 9.60 13.78; H159 9.35 9.48 17.94; H160 10.04 9.73 17.80"}, "run_times": ["relaxations with the learned potential PET-MAD and D3(BJ) (160 atoms): 26 s on 8 vCPUs (AMD EPYC).", "search for the step's paths with the learned potential PET-MAD and D3(BJ) (160 atoms): 528 s on 16 vCPUs (Intel Xeon).", "r²SCAN+rVV10 relaxation in our DFT code, with the learned potential PET-MAD choosing the steps, 4 runs (158 to 160 atoms): 175 to 460 s each on 16 vCPUs (AMD EPYC).", "r²SCAN+rVV10 single point in our DFT code, with a search for lower electronic states, 7 runs (158 to 160 atoms): 126 to 615 s each on 16 vCPUs (AMD EPYC, Intel Xeon).", "r²SCAN+rVV10 search for saddles and their ends in our DFT code, with the learned potential PET-MAD choosing the steps (160 atoms): 1,943 s on 16 vCPUs (AMD EPYC).", "r²SCAN+rVV10 relaxation of a molecule in our DFT code, with the learned potential PET-MAD choosing the steps (2 atoms): 14 s on 8 vCPUs (AMD EPYC).", "r²SCAN+rVV10 single point of a molecule in our DFT code, with a search for lower electronic states (2 atoms): 15 s on 8 vCPUs (AMD EPYC).", "rev-vdW-DF2 single point of a molecule in our DFT code, with a search for lower electronic states (2 atoms): 14 s on 8 vCPUs (AMD EPYC).", "RPBE single point of a molecule in our DFT code, with a search for lower electronic states (2 atoms): 8 s on 8 vCPUs (AMD EPYC).", "HSE06-D3(BJ) single point of a molecule in our DFT code, with a search for lower electronic states (2 atoms): 14 s on 8 vCPUs (AMD EPYC).", "rev-vdW-DF2 single point in our DFT code, with a search for lower electronic states (160 atoms): 128 s on 16 vCPUs (AMD EPYC).", "RPBE single point in our DFT code, with a search for lower electronic states (160 atoms): 89 s on 16 vCPUs (AMD EPYC).", "HSE06-D3(BJ) single point in our DFT code, with a search for lower electronic states (160 atoms): 23 s on one H200.", "rev-vdW-DF2 single points on 3 structures in our DFT code, with a search for lower electronic states (160 atoms): 334 s on 16 vCPUs (AMD EPYC).", "RPBE single points on 3 structures in our DFT code, with a search for lower electronic states (160 atoms): 219 s on 16 vCPUs (AMD EPYC).", "HSE06-D3(BJ) single points on 3 structures in our DFT code, with a search for lower electronic states (160 atoms): 57 s on one H200.", "r²SCAN+rVV10 force constants by finite differences in our DFT code, 4 runs (158 to 160 atoms): 765 to 1,563 s each on 16 vCPUs (AMD EPYC).", "r²SCAN+rVV10 force constants by finite differences in our DFT code (2 atoms): 28 s on 8 vCPUs (AMD EPYC)."]}